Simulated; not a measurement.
{"formula": "Ir4Au2B3", "space_group": "Amm2", "property": "relaxed structure and formation energy", "method": {"name": "r²SCAN", "program": "our DFT code", "known_error": "On alloys and other crystals with few anions or none in our tests, it missed measured formation enthalpies by 0.05 eV per atom and volumes by 1.5% on average. Its competing phases and elements may have used any of our builds. Put on one zero, their energies agreed within 0.13 meV per atom in nine of ten, but about one magnetic run in fifty ended in another state."}, "notes": ["A learned potential took the relaxation's first steps, and DFT finished it. No distortion of lower symmetry was looked for, except any that an order of spins or orbitals brings, so the crystal may be unstable against one.", "The values with spin–orbit coupling rest on a further run, with no atom moved. All the others leave it out. In our tests on six compounds, our DFT code and VASP differed by 0.01 eV per atom on average in the coupling's effect on the formation energy.", "The hull is built from a list of measured and predicted phases of these elements, in the same method. Most of those were relaxed by a learned potential and then loosely by DFT, which in a few left the potential's cell as it was.", "In our tests the cohesive energies of 22 transition metals missed by 0.4 eV per atom on average, and a compound carries its elements' errors in proportion.", "The states at the Fermi level are averaged over about 0.1 eV.", "A label such as Ir1 counts that element's sites, in the structure's order.", "The formation energy is relative to fcc Ir, fcc Au and α-rhombohedral B.", "Our list of phases has no other structure of this formula, so none was compared."], "values": {"formation_energy_eV_per_atom": -0.156, "energy_above_hull_meV_per_atom": 46, "cohesive_energy_eV_per_atom": 6.15, "band_gap_eV": 0.0, "states_at_fermi_level_per_eV_per_atom": 0.31, "unenhanced_sommerfeld_coefficient_mJ_per_K2_per_mol_of_atoms": 0.72, "density_g_per_cm3": 17.52, "volume_Å3_per_atom": 12.59, "magnetic_order": "none", "formation_energy_with_spin_orbit_eV_per_atom": -0.14, "band_gap_with_spin_orbit_eV": 0.0, "states_at_fermi_level_with_spin_orbit_per_eV_per_atom": 0.33, "dimensions_of_bonding": 3, "is_polar": true, "nearest_neighbours_Å": {"Ir–B": 2.11, "Au–Au": 2.81}, "neighbours": {"Ir1": "4 B (2 at 2.11 and 2 at 2.15 Å) and 8 Ir at 2.81 to 2.93 Å", "Ir2": "4 B at 2.19 Å, 6 Ir (2 at 2.81, 2 at 2.84 and 2 at 2.89 Å) and 4 Au at 2.96 Å", "Ir3": "6 B at 2.24 Å and 8 Ir at 2.81 to 2.94 Å [IrB₆ trigonal prism]", "Ir4": "4 B at 2.16 Å, 6 Ir (2 at 2.81, 2 at 2.84 and 2 at 2.94 Å) and 4 Au at 2.97 Å", "Au1 and Au2": "8 Au at 2.81 to 2.93 Å, 4 Ir at 2.96 to 2.97 Å and 1 B at 3.04 to 3.08 Å", "B1 and B3": "6 Ir at 2.15 to 2.24 Å and 1 Au at 3.04 to 3.08 Å [BIr₆ trigonal prism]", "B2": "6 Ir (2 at 2.11 and 4 at 2.24 Å) [BIr₆ trigonal prism]"}, "lowest_mixture_of_other_formulas": [{"formula": "Ir4B3", "space_group": "Fmm2", "share_of_atoms": 0.778, "formation_energy_eV_per_atom": -0.26, "structure_is_from": "our own calculations"}, {"formula": "Au", "share_of_atoms": 0.222}], "energy_above_that_mixture_meV_per_atom": 46}, "structure": {"cell": {"a": 2.811, "b": 2.838, "c": 28.406}, "sites": [["Ir", "2a", 0, 0, 0], ["Ir", "2a", 0, 0, 0.4112], ["Ir", "2b", 0.5, 0, 0.0903], ["Ir", "2b", 0.5, 0, 0.6811], ["Au", "2a", 0, 0, 0.2586], ["Au", "2b", 0.5, 0, 0.8343], ["B", "2a", 0, 0, 0.1517], ["B", "2a", 0, 0, 0.555], ["B", "2b", 0.5, 0, 0.9428]], "relaxed_in": "r²SCAN", "before_relaxation": {"source": "a guess, made by putting other elements into another crystal's structure, and relaxing or resizing it with learned potentials", "space_group": "Amm2", "cell": {"a": 2.808, "b": 2.839, "c": 28.437}, "sites": [["Ir", "2a", 0, 0, 0], ["Ir", "2a", 0, 0, 0.4111], ["Ir", "2b", 0.5, 0, 0.0906], ["Ir", "2b", 0.5, 0, 0.6813], ["Au", "2a", 0, 0, 0.2589], ["Au", "2b", 0.5, 0, 0.8347], ["B", "2a", 0, 0, 0.1518], ["B", "2a", 0, 0, 0.5549], ["B", "2b", 0.5, 0, 0.9426]]}}, "notes_on_the_results": {"notes": ["The relaxed crystal is itself among the listed phases, one built by analogy with a form of Ir₄Cu₂B₃.", "No lower state came from starting with parallel spins."]}, "run_times": {"relaxation_and_ground_state": ["The learned potential PET-MAD, first guess at the structure, which DFT may not use (9 atoms): 10 s on 4 vCPUs (AMD EPYC).", "Our DFT code, r²SCAN single point, 5 runs (9 atoms): from 11 s (280 k-points, light settings) to 24 s (280 k-points, spin-polarised, light settings) on 4 vCPUs (AMD EPYC), summing to 82 s.", "Our DFT code, r²SCAN relaxation, 2 runs (9 atoms, 4 steps): 9 s (320 k-points) and 18 s (784 k-points) on 16 vCPUs (AMD EPYC).", "Our DFT code, r²SCAN single point with band energies (9 atoms, 360 k-points, bands at 356 k-points): 17 s on 16 vCPUs (AMD EPYC).", "Our DFT code, r²SCAN single point with density of states (9 atoms, 180 k-points, 1,440-point k-mesh for the density of states): 12 s on 16 vCPUs (AMD EPYC).", "Our DFT code, r²SCAN+SOC single point with density of states (9 atoms, 180 k-points, 1,440-point k-mesh for the density of states): 31 s on 16 vCPUs (AMD EPYC).", "Together these used 29 vCPU-minutes."]}}